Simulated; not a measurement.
{"formula": "TiTa2Nb5", "space_group": "I4/mmm", "property": "magnetic moments under pressure", "method": {"name": "r²SCAN, from cells of slightly less and more volume with the shape and atoms relaxed, at 0 K", "program": "dft", "known_error": "In our tests of r²SCAN on three strongly magnetic metals, the net moment's fall with pressure was within 12% of the measured one in two of them, but three times too small in YFe₂, and in 29 crystals whose d ln m/d ln V was 1 or more, another meta-GGA found no magnetic order in half, and typically differed by a factor of two in the rest."}, "notes": ["The values leave out spin–orbit coupling."], "caution": "The crystal's structure or ground state is in some doubt; see the notes after the results.", "structure": {"cell": {"a": 4.666, "c": 13.186}, "sites": [["Ti", "2a", 0, 0, 0], ["Ta", "4e", 0, 0, 0.2476], ["Nb", "2b", 0, 0, 0.5], ["Nb", "8g", 0, 0.5, 0.1254]], "relaxed_in": "r²SCAN", "starting_structure": "a calculated one from the Alexandria database"}, "values": {"log_moment_slope_with_log_volume": 10.6, "hydrostatic_bulk_modulus_GPa": 166}, "ground_state": {"method": "r²SCAN", "program": "dft", "energy_above_hull_meV_per_atom": 30, "magnetic_order": "ferromagnetic"}, "notes_on_the_results": {"notes": ["With 2% less and more volume (steps of 0.02 in ln V), and the shape and atoms relaxed, in the same magnetic order, the pressure changes by +3.42 and −3.21 GPa, which is a bulk modulus of 166 GPa. Each 1% of volume changes a by 0.33% and c by 0.33%.", "The integral of the spin density's size, which is 0.19 μB per atom, changes by −24.60% when squeezed and by +17.87% when stretched, so d ln m/d ln V is 10.62. The net moment changes by −0.276 and +0.170 μB per formula unit.", "The remaining notes are on the crystal's structure and ground state.", "DFT often gives a metal weak moments that the real one lacks, so this one's may not be real."]}, "run_times": {"this_property": ["r²SCAN relaxation in a fixed cell, 6 runs (8 atoms, 800 k-points, spin-polarised): from 19 s (1 step) to 36 s (2 steps) on 16 vCPUs (Intel Xeon), summing to 2.9 min."]}}